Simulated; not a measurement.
{"fragment": "CH3C(O)CHC(CH2)O", "formula": "C5H6O2", "face": "CoSi₂(111)", "about": "Part of a network of reactions for the thermal atomic layer deposition of CoSi2 on itself. The slab was cut from the crystal at rev-vdW-DF2's lattice (a = 5.349 Å), and is 10.7 Å thick, with its lowest 50% of atoms held and Si outermost. In rev-vdW-DF2 it had the lowest surface energy of 18 endings of 9 low-index faces that aren't polar, each in its smallest cell, at chemical potentials midway between those of the film's equilibria with its two neighbouring solids. In rev-vdW-DF2's tests of this slab with Cl, CO and an adatom, a finer k-mesh than the energies' moved an energy of adsorption by up to 0.02 eV (1.6%), a wider cell (where the site was the same) by 0.01 eV (1.2%), and more held layers by 0.09 eV (7.5%), where the percentages are of those energies' mean size.", "method": "Plane-wave PAW DFT. rev-vdW-DF2 made the structures and vibrations, from starts that learned potentials proposed, and r²SCAN+rVV10, optB88-vdW and RPBE are single points on those structures. optB88-vdW is close kin to rev-vdW-DF2, so their agreement shows little, and RPBE has no dispersion, so it binds large fragments too weakly. A star marks what is adsorbed. Each fragment is alone in its cell on a clean face, where a film that grows is crowded and rough. Energies are electronic, with no zero-point energy unless they say so. The slab is Co36Si72, with its lowest 54 atoms held, in a cell of 1.12 nm² by 30 Å, with a dipole correction. Its k-mesh is 2×2 shifted for structures and 3×3 shifted for energies, which are extrapolated from a Gaussian smearing of 0.2 eV. Each energy had a search for lower electronic states. rev-vdW-DF2's also tested for a magnet, and the other methods have spin only where it found one. Free molecules and solids were relaxed in rev-vdW-DF2 too, in cells and meshes of their own, and each method has one cutoff for them and the slab. Atoms count as bonded within 1.22 times the sum of their covalent radii plus 0.1 Å, and hollows of different stacking aren't told apart. Wavenumbers are with the slab held still, so by the reduced mass the stretch of a bond to one of its atoms is too low, by up to about half where that atom is much the lighter.", "search": "The learned potential PET-MAD relaxed 112 starts, which were made by docking it at random sites. It then tried 96 changes to the lowest. Another learned potential relaxed 144 more starts. DFT relaxed 5 of the proposed structures.", "known_errors": ["Against 9 binding energies of H, O and small molecules on Ru, Rh and Ir, derived from measurements, the mean absolute error was 0.33 eV (29% of the mean size) in rev-vdW-DF2, 0.49 (43%) in r²SCAN+rVV10, 0.33 (29%) in optB88-vdW and 0.29 (25%) in RPBE. In rev-vdW-DF2, all of them were too strong. RPBE's error is mostly that of NH₃ and two alkanes, which it binds too weakly or not at all. In rev-vdW-DF2, 7 differences between them of over 0.2 eV (0.61 on average) were 25% off, and 100% had the right sign. So rev-vdW-DF2 missed our pass mark (0.2 eV and 25%, with differences under 50% off and 85% right in sign). Trends between faces are barely tested. No measured case had a halogen, a precursor or a large ligand, or was on Mo or a compound.", "A random 75 early fragments were searched again, about three times as hard and from another seed. In rev-vdW-DF2 that found a state over 0.1 eV lower (3% of a mean formation energy) in 6 of them, by at most 0.8 eV. The larger ones among them had had about 50 to 65 starts on PET-MAD, where later ones have 112."], "first_starts_that_became_something_else_on_PET-MAD": {"cyclo[C(O)CH(C(CH3)(O))CH2]*": 1}, "formation_energy_eV": {"reaction": "5 CH4(g) + 2 H2O(g) → CH3C(O)CHC(CH2)O* + 9 H2(g)", "rev-vdW-DF2": 4.35, "r²SCAN+rVV10": 4.84, "optB88-vdW": 4.11, "RPBE": 6.39, "range": "2.28 eV, 46% of their mean size (0.73 eV without RPBE)", "signs": "agree"}, "in_rev-vdW-DF2": {"bonded": "C to 1 Si; O to 1 Co and 1 Si; O to 1 Si", "bonds_to_the_slab_Å": {"C1–Si(s)": [2.0], "O5–Si(s)": [1.81], "O5–Co(s)": [2.08], "O13–Si(s)": [1.78]}, "own_bonds_Å": {"C1–C4": 1.45, "C4–O5": 1.34, "C4–C6": 1.4, "C6–C8": 1.4, "C8–C9": 1.49, "C8–O13": 1.31}, "bader_charge_e": -1.58, "bader_charges_e": {"C1": -0.49, "C4": 0.57, "O5": -1.3, "C6": -0.01, "C8": 0.68, "C9": 0.03, "O13": -1.31}, "work_function_eV": {"clean": 5.15, "with_it": 3.87}, "d_band_centre_of_the_bonded_atoms_when_clean_eV": -1.26, "largest_move_of_a_slab_atom_Å": 0.71, "poses_and_their_eV_above_it_on_the_structures_mesh": [["C to 1 Si; O to 1 Co and 1 Si; O to 1 Si", 0.0], ["C to 1 Co and 1 Si (×2); O to 1 Si (×2)", 0.13]], "structure_Å": "C1 0.00 0.00 1.94; H2 -0.88 -0.66 2.00; H3 0.78 -0.30 2.65; C4 -0.38 1.40 2.04; O5 -1.31 1.79 1.15; C6 0.16 2.33 2.93; H7 0.90 1.99 3.65; C8 -0.29 3.65 3.00; C9 0.21 4.61 4.02; H10 -0.63 5.15 4.48; H11 0.82 4.13 4.79; H12 0.82 5.37 3.50; O13 -1.15 4.15 2.15; Si(s) 0.53 -0.32 0.03; Co(s) -1.45 0.81 -0.67; Si(s) -1.39 3.48 0.52"}, "run_times": ["a search for a fragment's poses with the learned potential PET-MAD (121 atoms): 1,371 s on 16 vCPUs (AMD EPYC).", "relaxations with a learned potential, and not DFT (121 atoms): 27 s on one shared H100.", "rev-vdW-DF2 relaxation of a slab, 6 runs (108 to 121 atoms): 32 to 284 s each on 16 vCPUs (AMD EPYC).", "rev-vdW-DF2 single point on a slab, with a search for lower electronic states, 3 runs (108 to 121 atoms): 27 to 439 s each on 16 vCPUs (AMD EPYC).", "r²SCAN+rVV10 single point on a slab, with a search for lower electronic states, 2 runs (108 to 121 atoms): 159 to 290 s each on 16 vCPUs (AMD EPYC).", "optB88-vdW single point on a slab, with a search for lower electronic states, 2 runs (108 to 121 atoms): 43 to 92 s each on 16 vCPUs (AMD EPYC).", "RPBE single point on a slab, with a search for lower electronic states, 2 runs (108 to 121 atoms): 38 to 65 s each on 16 vCPUs (AMD EPYC).", "rev-vdW-DF2 force constants of an adsorbate by finite differences in the DFT code, 3 runs (121 atoms): 631 to 735 s each on 16 vCPUs (AMD EPYC)."]}